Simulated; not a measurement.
{"formula": "La6Sb4O12Se3", "space_group": "Fd-3m", "property": "refractive index and optical absorption", "method": {"name": "r²SCAN by independent particles, moved to HSE06's gap, without excitons, local fields, phonons or spin–orbit coupling", "program": "dft", "known_error": "In our tests on 54 crystals with direct gaps over 1.2 eV, it missed the refractive index measured below the gap by 3% on average, while Abbe numbers were about a quarter too high, and absorption near the edge was often only half the measured."}, "notes": ["If p, d or f levels of Sb form a band edge, spin–orbit coupling mixes them, which can brighten a weak or forbidden transition, though not one that parity forbids. r²SCAN misplaces the f levels of La, so the transitions from or to them are unreliable.", "The onsets share the error of HSE06's gap. In our tests on 150 semiconductors to which it gave 1 to 4 eV, HSE06 missed the measured gap by 0.3 eV on average, and was up to about 1 eV too narrow in ionic ones.", "The remaining notes are on the crystal's structure and ground state.", "The gap in r²SCAN is typically 20 to 30% too narrow, by our tests."], "caution": "Some of these results are doubtful; see the notes after them.", "structure": {"origin_choice": 2, "cell": {"a": 15.487}, "sites": [["La", "48f", 0.3247, 0.125, 0.125], ["Sb", "32e", 0.2856, 0.2856, 0.2856], ["O", "96g", 0.0317, 0.0317, 0.8444], ["Se", "8a", 0.125, 0.125, 0.125], ["Se", "16d", 0.5, 0.5, 0.5]], "relaxed_in": "r²SCAN", "starting_structure": "a guess, made by putting other elements into another crystal's structure, and relaxing or resizing it with learned potentials"}, "values": {"refractive_index_at_long_wavelengths": 2.48, "electronic_permittivity": 6.17, "refractive_index_at_589_nm": 2.79, "abbe_number": null, "onset_of_direct_absorption_at_1_per_μm_eV": 1.95, "onset_above_band_gap_eV": 0.19, "onset_of_direct_absorption_at_10_per_μm_eV": 2.83, "direct_absorption_at_589_nm_per_μm": 2.7, "efficiency_of_an_ideal_solar_cell_0.5_μm_thick_by_direct_absorption_percent": 20.7}, "ground_state": {"method": "r²SCAN", "program": "dft", "energy_above_hull_meV_per_atom": 0, "magnetic_order": "none"}, "notes_on_the_results": {"notes": ["Every transition is moved up by 0.35 eV, which makes the least direct gap 1.76 eV, as in HSE06. That is also its band gap.", "The transition across r²SCAN's least direct gap, at Γ, is forbidden or nearly so: its Kane energy 2|p|²/m is under 0.01 eV. The first transition at that point whose mean Kane energy is 1 eV or more lies 0.16 eV higher.", "Up to 9 eV, the mean ε₂, smoothed by 0.1 eV, has peaks of 6.4 at 4.0 eV, 7.0 at 5.1 eV, 5.8 at 6.9 eV and 5.5 at 8.1 eV.", "Light of 589 nm lies above the direct gap, so the index there is the real part of a complex one, which we haven't tested and which can change fast with the wavelength. The index rises by 0.1308 from 656 to 486 nm, for an Abbe number of 13.7, which doesn't count, since the crystal absorbs at or near those wavelengths.", "Sunlight (AM1.5G) offers 20.8 mA/cm² above the band gap of 1.76 eV, of which a film 500 nm thick on a mirror, with no reflection at its front, absorbs 15.5. With only the radiative loss of a perfect absorber with that gap, a film's efficiency would be 20.7%."]}, "run_times": {"this_property": ["HSE06 single point with band energies (50 atoms, 2×2×2 k-mesh, bands at 1 k-point): 36 s on 32 vCPUs (AMD EPYC).", "r²SCAN single point with independent-particle optics (50 atoms, 3×3×3 k-mesh, 571 bands, k·p interpolation between the k-points): 3.8 min on 4 vCPUs (AMD EPYC).", "r²SCAN single point with independent-particle optics (50 atoms, 3×3×3 k-mesh, 1 k-point for the optics, 212 empty bands): 34 s on 16 vCPUs (AMD EPYC).", "Together these used 44 vCPU-minutes."]}}